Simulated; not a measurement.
{"formula": "Ag2CdSnSe3S", "space_group": "Cm", "property": "a calculation that gave no result", "of": {"calculation": "a switching path"}, "method": {"name": "a switching path, for the crystal as relaxed in r²SCAN+rVV10", "program": "The DFT code for the ground state"}, "notes": ["The remaining notes are on the crystal's structure and ground state.", "r²SCAN+rVV10 puts Cu's and Ag's filled d levels too high, so such a compound's gap is typically 0.6 to 1.1 eV too narrow, and can close."], "structure": {"cell": {"a": 8.29, "b": 8.4, "c": 7.368, "beta": 123.9}, "sites": [["Ag", "4b", 0, 0.2329, 0], ["Cd", "2a", 0.4971, 0, 0.4806], ["Sn", "2a", 1.0028, 0, 0.4867], ["Se", "2a", 0.6324, 0, 0.2278], ["Se", "4b", 0.1202, 0.2434, 0.7351], ["S", "2a", 0.1245, 0, 0.253]], "relaxed_in": "r²SCAN+rVV10", "starting_structure": "a calculated one from the Open Quantum Materials Database"}, "ground_state": {"method": "r²SCAN+rVV10", "program": "dft", "energy_above_hull_meV_per_atom": 18, "magnetic_order": "none"}, "notes_on_the_results": {"notes": ["The polarisation would be the change from a reference, a non-polar structure halfway to the reversed crystal, and each one that DFT was given couldn't be relaxed, or changed too far as it relaxed. The search found only far references, which take a large shear, or a shift of over 1.2 Å for some atom or 0.56 Å as a root mean square. A real crystal may well not switch by so long a route. Of three far references that were found, DFT was given only the one that a learned potential, PET-OMat, chose after relaxing each itself. No value here is the potential's."]}, "run_times": {"this_calculation": ["The learned potential PET-OMat, screening of polarisation-switching paths (8 atoms, 3 paths): 30 s on 4 vCPUs (AMD EPYC).", "r²SCAN+rVV10 relaxation, 3 runs (8 atoms): from 9 s (120 k-points, 6 steps) to 60 s (100 k-points, 24 steps) on 16 vCPUs, summing to 1.7 min.", "r²SCAN+rVV10 single point (8 atoms, 560 k-points): 14 s on 16 vCPUs (AMD EPYC).", "Together these used 32 vCPU-minutes."]}}